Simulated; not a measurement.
{"formula": "PbYCuO3", "space_group": "Cmcm", "property": "orbital make-up of the electronic states", "method": {"name": "r²SCAN, with Löwdin's projections of the states", "program": "our DFT code", "known_error": "In our tests on 61 crystals, our DFT code and VASP agreed within 0.05 eV on a centre and 1 point on a share nine times in ten, but another choice of orbitals often changes a share by 10 to 60% of itself, and typically moves a centre by 0.1 eV, or by 0.3 for an early metal's d and 0.7 for a metal's p."}, "notes": ["Our DFT code projects the states on free atoms' orbitals, made orthogonal by Löwdin's method, and our own script averages over energy, so counts and shares are approximate.", "A shell's centre is the mean energy of the middle 80% of its filled states, over all its element's atoms, and its marks are the means around their 10% and 90% points. Its count includes its share of the bonds, so a formally empty shell has one too.", "What a shell has below the lowest energy that is counted, as in the 2s bands of N, O and F, is left out, so its count can be short.", "Energies are from the valence-band top, and states are counted down to −12 eV, or −17 for Pb 6s. A shell may have gaps between its marks, so its centre is a mean and needn't be a level. Weight in a distant band can pull a mark far out, and the centre too.", "The shares of the highest filled and the lowest empty state are means over any states that are degenerate with them. Those within 0.3 eV can differ, since a flatter band nearby can outweigh that state.", "The rest of the states lies in shells that aren't named, such as most elements' outer s, or in no orbital, as between the atoms. Most metals' empty p shells aren't projected on, so their neighbours' counts and shares take in part of that weight.", "The d shell of Y is wide enough to take in part of the neighbours' states, so its weight in the filled states can be too high.", "These states are calculated without spin–orbit coupling, which would split Pb 6p.", "The remaining notes are on the crystal's structure and ground state.", "r²SCAN binds monovalent Cu in oxides too weakly against divalent Cu and the metal, by about 0.1 eV for each Cu atom in our test against measurement. So it makes Cu₂O unstable against CuO and Cu, though the real one is stable.", "r²SCAN puts Cu's and Ag's filled d levels too high, so such a compound's gap is typically 0.8 to 1.5 eV too narrow, and can close.", "With spin–orbit coupling a gap in r²SCAN is usually too narrow, so it needn't be nearer the real one than the gap without."], "structure": {"cell": {"a": 3.584, "b": 13.226, "c": 8.188}, "sites": [["Pb", "4c", 0, 0.3166, 0.25], ["Y", "4a", 0, 0, 0], ["Cu", "4c", 0, 0.6285, 0.25], ["O", "4c", 0, 0.9277, 0.25], ["O", "8f", 0, 0.3912, 0.5306]], "relaxed_in": "r²SCAN", "starting_structure": "a calculated one from the Open Quantum Materials Database"}, "values": {"filled_shells": {"Pb 6s": {"electrons_per_atom": 1.7, "centre_eV": -6.64, "lower_mark_eV": -8.0, "upper_mark_eV": -1.1}, "Pb 6p": {"electrons_per_atom": 1.1, "centre_eV": -3.56, "lower_mark_eV": -5.1, "upper_mark_eV": -1.3}, "Y 4d": {"electrons_per_atom": 1.2, "centre_eV": -3.45, "lower_mark_eV": -5.7, "upper_mark_eV": -1.1}, "Cu 3d": {"electrons_per_atom": 9.5, "centre_eV": -1.52, "lower_mark_eV": -3.6, "upper_mark_eV": -0.4}, "O 2p": {"electrons_per_atom": 5.0, "centre_eV": -3.09, "lower_mark_eV": -4.9, "upper_mark_eV": -1.0}}, "shares_within_0.3_eV_of_the_valence_band_top_percent": {"Cu 3d": 49, "O 2p": 36, "Pb 6s": 6, "Y 4d": 2, "Pb 6p": 2, "the rest": 5}, "shares_within_0.3_eV_of_the_conduction_band_bottom_percent": {"Pb 6p": 46, "O 2p": 15, "Y 4d": 13, "Cu 3d": 8, "Pb 6s": 1, "the rest": 17}, "shares_of_the_highest_filled_state_percent": {"Cu 3d": 46, "O 2p": 38, "Pb 6s": 7, "Pb 6p": 1, "Y 4d": 1, "the rest": 6}, "shares_of_the_lowest_empty_state_percent": {"Pb 6p": 42, "Y 4d": 26, "O 2p": 13, "Cu 3d": 5, "Pb 6s": 1, "the rest": 13}}, "ground_state": {"method": "r²SCAN", "program": "our DFT code", "energy_above_hull_meV_per_atom": 66, "magnetic_order": "none"}, "run_times": {"this_property": ["Our DFT code, r²SCAN single point with density of states (12 atoms, 147 k-points, 1,792-point k-mesh for the density of states): 51 s on 16 vCPUs (Intel Xeon)."]}}